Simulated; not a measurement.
{"formula": "Rb2SeO3", "space_group": "P321", "property": "electric field gradients and quadrupole couplings", "method": {"name": "r²SCAN", "program": "dft", "known_error": "In our tests on 74 crystals, 83 quadrupole couplings of various elements lay typically 10% from the measured ones, and within 25% four times in five, though small ones can be far off."}, "notes": ["The gradients are for atoms at rest. Vzz is the tensor's principal value of largest size. A coupling is the size of eQVzz/h, for the isotope's tabulated quadrupole moment Q (Stone, IAEA, INDC(NDS)-0833, 2021). A site's number counts its element's sites in the structure's order.", "The remaining notes are on the crystal's structure and ground state.", "The gap in r²SCAN is typically 20 to 30% too narrow, by our tests."], "values": {"sites": {"Rb1": {"Vzz_1e21_V_per_m2": -1.47, "asymmetry": 0.0, "Vzz_axis": "along c", "isotope": "87Rb", "quadrupole_coupling_size_MHz": 4.75, "highest_NQR_line_MHz": 2.38}, "Rb2": {"Vzz_1e21_V_per_m2": -3.39, "asymmetry": 0.0, "Vzz_axis": "along c", "isotope": "87Rb", "quadrupole_coupling_size_MHz": 11.0, "highest_NQR_line_MHz": 5.48}, "Rb3": {"Vzz_1e21_V_per_m2": 1.09, "asymmetry": 0.0, "Vzz_axis": "along c", "isotope": "87Rb", "quadrupole_coupling_size_MHz": 3.5, "highest_NQR_line_MHz": 1.75}, "Se": {"Vzz_1e21_V_per_m2": -32.4, "asymmetry": 0.0}, "O": {"Vzz_1e21_V_per_m2": 13.4, "asymmetry": 0.09, "isotope": "17O", "quadrupole_coupling_size_MHz": 8.3, "highest_NQR_line_MHz": 2.48}}}, "structure": {"cell": {"a": 6.361, "c": 7.404}, "sites": [["Rb", "1a", 0, 0, 0], ["Rb", "1b", 0, 0, 0.5], ["Rb", "2d", "1/3", "2/3", 0.1474], ["Se", "2d", "1/3", "2/3", 0.6713], ["O", "6g", 0.1649, 0.3908, 0.7693]], "relaxed_in": "r²SCAN", "starting_structure": "a calculated one from the Open Quantum Materials Database"}, "ground_state": {"method": "r²SCAN", "program": "dft", "energy_above_hull_meV_per_atom": 0, "magnetic_order": "none"}, "run_times": {"this_property": ["r²SCAN single point with electric field gradients (12 atoms, 144 k-points): 15 s on 4 vCPUs (Intel Xeon)."]}}